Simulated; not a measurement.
{"formula": "RbAgZnTe2", "space_group": "Cmme", "property": "effective masses", "method": {"name": "r²SCAN+rVV10 without spin–orbit coupling or phonons, as the bare bands' conductivity masses, averaged over each edge's carriers at 300 K", "program": "The DFT code and BoltzTraP2 26.3.1", "known_error": "In our tests against HSE06 with spin–orbit coupling, r²SCAN's mean masses were 8% off for the electrons of 12 semiconductors and 13% off for the holes of nine, which were mostly too light."}, "notes": ["A carrier's mass is the harmonic mean over directions.", "The distance to the next band is the least at one k-point, among the states within 0.1 eV of the edge.", "Spin–orbit coupling on its heavy atoms can change the masses markedly.", "Coordinates of k are in the reciprocal axes of the conventional cell.", "The remaining notes are on the crystal's structure and ground state.", "r²SCAN+rVV10 puts Cu's and Ag's filled d levels too high, so such a compound's gap is typically 0.6 to 1.1 eV too narrow, and can close.", "With spin–orbit coupling a gap in r²SCAN+rVV10 is usually too narrow, so it needn't be nearer the real one than the gap without."], "values": {"electron_mass_mₑ": 0.48, "electron_masses_by_direction_mₑ": {"along a": 0.35, "along b": 0.42, "along c": 0.96}, "electron_density_of_states_mass_mₑ": 1.5, "effective_density_of_conduction_states_at_300_K_per_cm3": 4.7e+19, "conduction_bottom_at": "near k = (0.36, 1, 0.42)", "distance_to_the_next_conduction_band_eV": 0.69, "hole_mass_mₑ": 0.73, "hole_masses_by_direction_mₑ": {"along b": 0.44, "along a": 0.75, "along c": 2.0}, "hole_density_of_states_mass_mₑ": 1.3, "effective_density_of_valence_states_at_300_K_per_cm3": 3.8e+19, "valence_top_at": "zone-boundary point k = (0, 0, 0.5)", "distance_to_the_next_valence_band_eV": 0.22}, "structure": {"cell": {"a": 6.206, "b": 14.878, "c": 7.041}, "sites": [["Rb", "4g", 0, 0.25, 0.2462], ["Ag", "4c", 0, 0, 0], ["Zn", "4b", 0.25, 0, 0.5], ["Te", "8m", 0, 0.1101, 0.7073]], "relaxed_in": "r²SCAN+rVV10", "starting_structure": "a calculated one from the Alexandria database"}, "ground_state": {"method": "r²SCAN+rVV10", "program": "dft", "energy_above_hull_meV_per_atom": 57, "magnetic_order": "none"}, "run_times": {"this_property": ["r²SCAN+rVV10 single point with band energies, 2 runs (10 atoms, 36 k-points): 11 s (bands at 1 k-point) and 22 s (bands at 37 k-points) on 4 vCPUs (Intel Xeon).", "r²SCAN+rVV10 single point with band energies, 5 runs (10 atoms, 36 k-points): from 16 s (bands at 258 k-points) to 45 s (bands at 320 k-points) on 16 vCPUs (Intel Xeon), summing to 2.5 min.", "BoltzTraP2, band interpolation and Boltzmann transport (10 atoms, 5 bands, 712 irreducible k-points): 16 s on 4 vCPUs (AMD EPYC).", "Together these used 44 vCPU-minutes."]}}